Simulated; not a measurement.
{"formula": "Cs2AgZn(SCN)5", "space_group": "Pmn2_1", "property": "band gap under pressure", "method": {"name": "r²SCAN, from cells of slightly less and more volume with the shape and atoms relaxed, at 0 K", "program": "dft", "known_error": "In our tests of r²SCAN on nine mostly stiff crystals without moments, the gap's dE/d ln V was on average 1.0 eV from the measured one and its dE/dP 7 meV per GPa, though a soft crystal's error per GPa can be many times that."}, "notes": ["The remaining notes are on the crystal's structure and ground state.", "r²SCAN puts Cu's and Ag's filled d levels too high, so such a compound's gap is typically 0.6 to 1.1 eV too narrow, and can close."], "values": {"gap_slope_with_pressure_meV_per_GPa": -231, "gap_slope_with_log_volume_eV": 2.73, "least_direct_gap_slope_with_log_volume_eV": 2.77, "hydrostatic_bulk_modulus_GPa": 11.8}, "structure": {"cell": {"a": 10.896, "b": 5.961, "c": 13.302}, "sites": [["Cs", "4b", 0.2305, 0.0171, 0], ["Ag", "2a", 0, 0.4667, 0.3202], ["Zn", "2a", 0, 0.9846, 0.7366], ["C", "2a", 0, 0.0068, 0.2188], ["C", "2a", 0, 0.3475, 0.9033], ["C", "2a", 0, 0.344, 0.5723], ["C", "4b", 0.2096, 0.6366, 0.742], ["N", "2a", 0, 0.1687, 0.6131], ["N", "2a", 0, 0.1905, 0.8493], ["N", "2a", 0, 0.9846, 0.1313], ["N", "4b", 0.1473, 0.7975, 0.7403], ["S", "2a", 0, 0.0349, 0.3417], ["S", "2a", 0, 0.5478, 0.9841], ["S", "2a", 0, 0.58, 0.5123], ["S", "4b", 0.2056, 0.5869, 0.2414]], "relaxed_in": "r²SCAN", "starting_structure": "a measured one from the Crystallography Open Database"}, "ground_state": {"method": "r²SCAN", "program": "dft", "energy_above_hull_meV_per_atom": 169, "band_gap_eV": 3.35, "magnetic_order": "none"}, "notes_on_the_results": {"notes": ["With 2% less and more volume (steps of 0.02 in ln V), and the shape and atoms relaxed, the pressure changes by +0.25 and −0.22 GPa, which is a bulk modulus of 11.8 GPa. Each 1% of volume changes a by 0.11%, b by 0.49% and c by 0.40%.", "The r²SCAN gap changes by −55 meV when squeezed and by +54 meV when stretched, so dE/d ln V is 2.73 eV and dE/dP is −231.0 meV per GPa.", "The least direct gap changes by −56 meV when squeezed and by +55 meV when stretched, so its dE/d ln V is 2.77 eV and its dE/dP is −235.1 meV per GPa."]}, "run_times": {"this_property": ["r²SCAN relaxation in a fixed cell, 6 runs (38 atoms, 60 k-points): from 50 s (3 steps) to 97 s (6 steps) on 16 vCPUs (AMD EPYC), summing to 7.5 min.", "r²SCAN single point with band energies, 3 runs (38 atoms, 12 k-points, bands at 22 k-points): 23 to 30 s each on 16 vCPUs, summing to 77 s.", "Together these used 2.4 vCPU-hours."]}}